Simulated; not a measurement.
{"formula": "Sc4C3", "space_group": "I-43d", "property": "thermal expansion", "method": {"name": "the quasi-harmonic approximation to first order (Grüneisen's relation), by finite displacements in r²SCAN", "program": "The DFT code for the forces and stresses, with our own scripts for the phonons and their sums", "known_error": "In our test of r²SCAN on 31 insulators without moments, mostly simple and all bonded in three dimensions, the mean coefficient near 300 K was typically 9% from the measured one, and nine in ten were within 20%."}, "notes": ["The phonons are frozen waves at one special wavevector, in a supercell of 28 atoms, with the crystal pulled and pushed by up to 0.8%.", "The modes and the stiffness are kept as at 0 K, so above 300 K a real crystal's coefficient usually rises further than these do.", "The full quasi-harmonic approximation, which lets the crystal soften as it swells and here, as a simplification, takes each frequency as a straight line in the strain, tends to overshoot in insulators.", "In our test, a finer set of wavevectors typically moved the Grüneisen parameter of a group of modes by under 0.1, but by up to 0.4, and its mean frequency by up to 6%.", "The listed modes are at the volume of 0 K, and their Grüneisen parameters are for pressure from all sides. A single mode's is less sure than a group's, above all at a low frequency.", "Left out are defects, melting and other changes of phase, and any anharmonicity beyond the modes' shift with strain.", "A mean coefficient is over the directions, and at one temperature unless a range is named. The bulk moduli are Reuss's bound. Those at 0 and 300 K are the static lattice's at those temperatures' volumes, so they have only the softening that comes from swelling. The modes are grouped by frequency, and their Grüneisen parameters are weighted by heat capacity. Those, the thermal pressures and any compliances are at the volume of 0 K with zero-point motion, and the mean coefficient is the thermal pressure over three times the modulus there.", "The remaining notes are on the crystal's structure and ground state.", "In an intermetallic compound, boride, carbide or silicide of a transition metal, the gap in r²SCAN can be too wide as well as too narrow."], "values": {"mean_linear_expansion_at_300_K_1e-6_per_K": 8.9, "mean_linear_expansion_by_temperature_1e-6_per_K": {"100 K": 4.2, "200 K": 7.5, "300 K": 8.9, "400 K": 9.5, "500 K": 9.9, "700 K": 10.2, "1000 K": 10.4, "1300 K": 10.5}, "mean_linear_expansion_from_300_to_1000_K_1e-6_per_K": 10.0, "fully_quasi_harmonic_expansion_at_300_K_1e-6_per_K": 9.3, "mean_gruneisen_parameter_at_300_K": 1.26, "mean_frequency_by_third_of_the_modes_cm-1": {"lowest": 178, "middle": 311, "highest": 533}, "gruneisen_parameter_by_third_of_the_modes": {"lowest": 1.8, "middle": 1.0, "highest": 0.8}, "part_of_mean_expansion_by_third_of_the_modes_1e-6_per_K": {"lowest": 4.9, "middle": 2.5, "highest": 1.5}, "thermal_pressure_at_300_K_MPa_per_K": 3.1, "zero_point_swelling_percent_of_volume": 0.65, "volume_at_300_K_Å3_per_atom": 13.5, "density_at_300_K_g_per_cm3": 3.79, "static_bulk_modulus_GPa": 118, "bulk_modulus_at_0_K_GPa": 115, "bulk_modulus_at_300_K_GPa": 113, "heat_capacity_at_constant_pressure_at_300_K_J_per_K_mol_atoms": 19.9, "specific_heat_at_300_K_J_per_g_K": 0.645, "calculated_wavevectors": [{"at": "N", "modes_as_cm-1_and_gruneisen_parameter": [[122, 4.1], [122, 4.1], [124, 0.8], [124, 0.8], [171, 2.44], [171, 2.44], [187, 1.47], [187, 1.47], [198, 1.15], [198, 1.15], [214, 1.41], [214, 1.41], [233, 0.9], [233, 0.9], [252, 1.33], [252, 1.33], [275, 1.16], [275, 1.16], [283, 1.22], [283, 1.22], [292, 1.01], [292, 1.01], [346, 0.79], [346, 0.79], [350, 0.82], [350, 0.82], [378, 0.66], [378, 0.66], [387, 0.91], [387, 0.91], [489, 0.9], [489, 0.9], [502, 0.94], [502, 0.94], [536, 0.84], [536, 0.84], [549, 0.74], [549, 0.74], [624, 0.71], [624, 0.71], [646, 0.64], [646, 0.64]]}]}, "measured": ["Measured: bulk modulus 157 GPa."], "structure": {"cell": {"a": 7.203}, "sites": [["Sc", "16c", 0.0491, 0.0491, 0.0491], ["C", "12a", 0.375, 0, 0.25]], "relaxed_in": "r²SCAN", "starting_structure": "a calculated one from the Materials Project"}, "ground_state": {"method": "r²SCAN", "program": "dft", "energy_above_hull_meV_per_atom": 0, "magnetic_order": "none"}, "notes_on_the_results": {"notes": ["The wavevectors were chosen by the learned potentials PET-OMAD and PET-MAD, which give 8.1 and 10.6 × 10⁻⁶/K for the mean coefficient, on structures that the potentials relaxed and DFT didn't. In our tests such a set typically missed a denser one's mean coefficient by 1%, and one time in ten by 4%.", "No mode at these wavevectors has a negative Grüneisen parameter.", "In DFT the crystal has no imaginary mode at the wavevectors that were calculated for these numbers, near the volume that zero-point motion gives it. It is stable throughout the zone in the learned potentials PET-OMAD, PET-MAD and PET-OMat, on structures that the potentials relaxed and DFT didn't.", "A separate calculation of its harmonic spectrum, by frozen waves, found no imaginary mode at its own wavevectors."]}, "run_times": {"this_property": ["The learned potential PET-OMAD, relaxation, and quasi-harmonic phonons in supercells (14-atom unit cell): 1.9 min on 4 vCPUs (AMD EPYC).", "The learned potential PET-MAD, relaxation, and quasi-harmonic phonons in supercells (14-atom unit cell): 2.5 min on 4 vCPUs (AMD EPYC).", "The learned potential PET-OMat, relaxation, and quasi-harmonic phonons in supercells (14-atom unit cell): 1.9 min on 4 vCPUs (AMD EPYC).", "r²SCAN single point, 8 runs (14 atoms, 7×7×7 k-mesh): 12 to 18 s each on 4 vCPUs (AMD EPYC), summing to 2.1 min.", "r²SCAN single point, 22 runs (28 atoms, 140 k-points): 37 to 68 s each on 16 vCPUs (AMD EPYC), summing to 17 min.", "Together these used 5.2 vCPU-hours."]}}